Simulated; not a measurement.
{"formula": "PuHCl6", "space_group": "C2/c", "property": "magnetic ordering temperature, exchange couplings and magnons", "method": {"name": "r²SCAN+rVV10 fit to collinear orders' energies, with a classical Monte Carlo", "program": "The DFT code and UppASD 6.0.2", "known_error": "Our tests had too few crystals with such spins to give its error."}, "notes": ["These values belong to the calculated collinear order, which may well not be the real one, and another order would have others.", "The couplings are from the energies of collinear orders, with the relaxed crystal held. 14 runs were made, in cells of up to 32 atoms. The k-meshes have 12 to 24 points.", "The Curie–Weiss temperature is much rougher than an ordering temperature, and can have the wrong sign where couplings compete.", "With the same couplings, quantum spins S would have mean-field and Curie–Weiss temperatures (S + 1)/S times as large as these classical ones.", "The remaining notes are on the crystal's structure and ground state.", "A partly filled 5f shell has several states in r²SCAN, and a calculation can end in one that is up to 0.1 eV per atom above the lowest, with another gap and another ranking of the magnetic orders.", "r²SCAN puts the filled 5f levels of plutonium too high and the empty ones too low, so the real gap may be much wider than r²SCAN's, as it was by 1.5 to 2 eV in our tests of three dioxides.", "r²SCAN+rVV10 can choose the wrong magnetic order, or give one to a crystal that really has none."], "caution": "Some of these results are doubtful; see the notes after them.", "values": {"curie_temperature_K": null}, "structure": {"cell": {"a": 10.114, "b": 8.893, "c": 10.029, "beta": 95.36}, "sites": [["Pu", "4c", 0.25, 0.25, 0], ["H", "4e", 0, 0.7075, 0.25], ["Cl", "8f", 0.0361, 0.3233, 0.08], ["Cl", "8f", 0.1533, 0.2939, 0.7478], ["Cl", "8f", 0.1761, 0.0129, 0.4888]], "relaxed_in": "r²SCAN+rVV10", "starting_structure": "a calculated one from the Alexandria database"}, "ground_state": {"method": "r²SCAN+rVV10", "program": "dft", "energy_above_hull_meV_per_atom": 112, "magnetic_order": "ferromagnetic", "kind_of_order_is_decided_in_this_method": false}, "notes_on_the_results": {"notes": ["Because of the f moments of Pu, none of the figures below is given as a value.", "They are fitted to E = −Σ J e·e over pairs of unit vectors, so a positive J favours parallel spins. There are 6 couplings, out to 8.9 Å, which take in those of longer bonds. Of the couplings, 1 is too small to tell from none, and taken as none. The fit misses the energies by 0.00 meV per spin, where those energies span 0.46 meV per spin. The spins are Pu 3.0 μB, by the orders' net moments. Spin–orbit coupling is left out, and the functional describes the f moments of Pu badly, so what follows may be far from the truth. One of the orders lies 0.12 meV per spin below the calculated order.", "The chief couplings in meV, each with the first atom's number of such neighbours: Pu–Pu −0.02 (4 at 6.70 Å), −0.01 (2 at 6.73 Å), +0.04 (2 at 6.78 Å), +0.14 (2 at 7.45 Å), −0.02 (2 at 8.89 Å).", "All of one atom's couplings add up to: Pu +0.19 meV.", "Cooled in UppASD, the model ends in a spiral with a period of about 12 Å, 0.13 meV per spin below this order. That gain is 57.0% of the cooled state's energy. In that state the Pu–Pu pairs at 6.70 Å that are parallel in this order have a mean cosine of −0.71, and the Pu–Pu pairs at 6.73 Å that are parallel in this order have a mean cosine of −0.71.", "In a classical Monte Carlo (UppASD) the cooled state orders at 1.1 K, against 1.7 K in mean field. That state isn't the collinear order that was calculated. The Curie–Weiss temperature is +0.75 K for these classical spins.", "The remaining notes are on the crystal's structure and ground state.", "The crystal's relaxation moved far from the starting structure.", "The ground state's moments on plutonium are the spins alone, without the orbital moments that spin–orbit coupling brings. The real moments on plutonium, and their order, may be quite different, or they may vanish.", "The magnetic order is undecided, since the lowest states are too close to rank with confidence."]}, "run_times": {"this_property": ["r²SCAN+rVV10 single point, 14 runs (spin-polarised): from 55 s (16 atoms, 24 k-points) to 8.4 min (32 atoms, 12 k-points) on 16 vCPUs (Intel Xeon), summing to 61 min.", "UppASD, classical Heisenberg Monte Carlo temperature scan with the model's ground state (2 spins and 12 couplings per cell, supercells of some thousands of spins): 25 s on 16 vCPUs (Intel Xeon).", "Together these used 16 vCPU-hours."]}}